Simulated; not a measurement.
{"formula": "HfZr3Al8", "space_group": "P3m1", "property": "Bader charges", "method": {"name": "r²SCAN, with Bader's analysis of the density", "program": "our DFT code", "known_error": "In our tests on over 100 crystals, our DFT code's and VASP's mean charges of an element differed by 0.01 e in the median, and by about 0.3 e at most, in perchlorates, where our DFT code's match a calculation with all the electrons."}, "notes": ["Sites are numbered by element in the order of the structure's list, and are given only where an element's atoms differ by 0.05 e or more.", "A Bader charge is not an oxidation state: in a salt it's usually smaller, and in an alloy it also counts how the atoms share the space.", "Our own script averages the atoms' charges, and gives any maximum of the density on a bond between two like atoms of a non-metal or metalloid to those atoms.", "Electrons between the atoms, as in an electride, count as an atom's unless the density has a maximum there.", "The values leave out spin–orbit coupling."], "values": {"mean_charges_e": {"Hf": 0.86, "Zr": 0.97, "Al": -0.47}, "charges_of_unlike_sites_e": {"Al1": -0.31, "Al2": -0.3, "Al3": -0.53, "Al4": -0.52}, "mean_basin_volumes_Å3": {"Hf": 18.0, "Zr": 17.2, "Al": 17.5}}, "structure": {"cell": {"a": 5.27, "c": 8.71}, "sites": [["Hf", "1a", 0, 0, 0], ["Zr", "1a", 0, 0, 0.3705], ["Zr", "1b", "1/3", "2/3", 0.4999], ["Zr", "1b", "1/3", "2/3", 0.872], ["Al", "1c", "2/3", "1/3", 0.4354], ["Al", "1c", "2/3", "1/3", 0.936], ["Al", "3d", 0.4958, 0.5042, 0.1848], ["Al", "3d", 0.8374, 0.1626, 0.6863]], "relaxed_in": "r²SCAN", "starting_structure": "a calculated one from the Alexandria database"}, "ground_state": {"method": "r²SCAN", "program": "our DFT code", "energy_above_hull_meV_per_atom": 1, "magnetic_order": "none"}, "run_times": {"this_property": ["Our DFT code, r²SCAN single point with Bader charges (12 atoms, 450 k-points): 38 s on 4 vCPUs (AMD EPYC)."]}}